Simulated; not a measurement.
{"step": "Ga–H → bare Ga + H in a nearby bond, in a cell of charge +1", "site": "a dangling bond on Ga, backed by two As and one O", "place": "0.8 Å into the GaAs from interface 1, the upper cation-terminated (001) face of GaAs under Al₂O₃", "stack": "Al₂O₃ on Ga-terminated GaAs(001)", "series": ["H that leaves one passivated site, to end in a nearby bond (at H115, a dangling bond on Ga, backed by two As and one O) in a stack of Al₂O₃ on Ga-terminated GaAs(001), by the charge", "the step X–H → bare X + H in a nearby bond, in a cell of charge +1 (X is the site's own atom), at the dangling bonds in a stack of Al₂O₃ on Ga-terminated GaAs(001)"], "model": "The clean cell has 257 atoms and is 11.3 × 11.3 Å in the plane. It repeats 18 Å of GaAs and 13 Å of amorphous Al₂O₃, with no vacuum. The cell is a periodic stack of 18 Å of GaAs(001), at its own r²SCAN lattice in the plane, and 13 Å of amorphous Al₂O₃, of about 3.2 g/cm³. The channel's two faces have 31 Ga–O and 2 Ga–H bonds. The film has just enough oxygen to close every shell. The learned potentials NEP89 and PET-MAD melted the film and cooled it over about 140 ps, with restraints that kept the faces' chosen bonds, the layers and a small dipole, and kept it from crystallising. It was chosen from several such quenches for a clean gap and a weak field in the channel, in r²SCAN. r²SCAN made and undid 24 defects in it, to let it settle, and relaxed its atoms and its period. A real interface has many local structures, and this is only one model.", "method": "Plane-wave PAW DFT in our DFT code, with waves that fade out about a cutoff of 510 eV and end at 561, the one k-point (¼, ¼, ¼) and 0.01 eV of Gaussian smearing. A model of springs sketched routes for this step, with its possible partners and the sides from which they meet. A learned potential followed those, and proposed 3 routes. The meta-GGA r²SCAN took a single point at each one's top, and relaxed the ends of the lowest 2, with all atoms free in a fixed lattice. It ran a climbing-image nudged elastic band of five inner images on 2 of them, and the one with about the lowest top is given, with a preference for the named bonds and for low ends. The screened hybrid HSE06 then relaxed that route's ends and band again. The values in the double range-separated hybrid HISS are single points on HSE06's structures. A charge's periodic images are removed by this study's own solution of Komsa and Pasquarello's model for layered dielectrics. A band edge is the bulk's in the same functional, lined up by the potential in its layer. Every functional's start, top and end were solved with a search for lower electronic states. This is one step at one site of one model, and another mechanism can be lower. The energies have no vibrations, tunnelling or temperature.", "known_errors": "Against 10 measured activation energies of H₂'s reaction with dangling bonds and of the H's loss, with zero-point terms, HSE06 was 0.35 eV off on average (16% of their size). That missed our marks, but beat predicting no change between like cases. The others' mean misses were: HISS 0.36 eV (17%), r²SCAN 0.39 eV (18%). At the Si and Ge of a channel, its barriers counted from H₂ in the gas were on average 0.33 eV too low (21%), and its energies to free an H atom 0.48 eV too high (18%). Some of the measured barriers count from H₂ dissolved in the oxide, which could move that first error by 0.1 eV (6%) either way. Those are all in Si, SiGe, SiC or SiO₂, and no other material's, passivant's or step's energy was checked. This stack's HSE06 barrier for holes from GaAs into amorphous Al₂O₃, as a mean over its interfaces, is 0.04 eV (1%) under the median of 3 laboratories' measurements, which span 0.7 eV. This stack's HSE06 barrier for electrons from the valence edge of GaAs into amorphous Al₂O₃, as a mean over its interfaces, is 0.83 eV (24%) under the median of 2 laboratories' measurements. In 162 cases drawn at random, a wider search from another seed found a top over 0.1 eV lower in r²SCAN for 11, by up to 1.05 eV (65% of its barrier). In 124 cases, VASP's r²SCAN barrier on the same structures differed by 0.01 eV on average (0.9%).", "notes": ["In HSE06 and r²SCAN H258 ends on As92 alone, and not midway in a bond.", "In r²SCAN another route's end, with the products placed otherwise, lies 0.41 eV under this one's, so the barrier from there is that much higher.", "In HSE06, HISS and r²SCAN the start has a hole in the stack's own bands, or on atoms further from the site. Its energy then may depend on this thin cell, so no barrier or reaction energy uses it."], "conventions": "The reaction energy is the end's less the start's. Each is this route's own local minimum, with the reactants or the products side by side, and their lowest form can lie well under it. Atoms keep their numbers in the clean stack, but for added ones and the site's own H, which follow those, and z runs across the layers. Each near atom is given in one periodic image, so a bond may cross the cell's edge. An IAO charge is an atom's charge in our DFT code's intrinsic atomic orbitals. This thin cell's gap is wider than the bulk's, so it can hold a carrier on atoms that it would leave in a thick layer.", "bonds_in_HSE06": {"broken": ["As92–Ga100", "Ga103–H258"], "formed": ["As92–H258"]}, "reverse_barrier_eV": {"HSE06": 0.2, "HISS": 0.22, "r²SCAN": 0.18}, "eV over the neutral passivated site alone and a hole at the valence edge of GaAs": {"top": {"HSE06": 1.3, "HISS": 1.25, "r²SCAN": 1.5}, "end": {"HSE06": 1.1, "HISS": 1.02, "r²SCAN": 1.32}}, "paths": {"HSE06": {"distance_along_it_angstrom": [0.0, 0.97, 1.87, 2.69, 3.76, 4.42, 4.93], "uncorrected_energy_eV": [0.0, 0.37, 0.9, 0.79, 0.94, 0.82, 0.76], "lengths_angstrom": {"Ga84–H258": [4.31, 3.67, 3.18, 2.91, 2.73, 2.67, 2.61], "As92–Ga100": [2.7, 2.72, 2.66, 2.67, 2.94, 3.22, 3.44], "As92–H258": [3.41, 2.83, 1.99, 1.56, 1.54, 1.53, 1.52], "Ga103–H258": [1.57, 1.54, 1.59, 1.86, 1.95, 2.2, 2.53]}}, "r²SCAN": {"distance_along_it_angstrom": [0.0, 0.97, 1.9, 2.72, 3.74, 4.34, 4.82], "uncorrected_energy_eV": [0.0, 0.42, 1.06, 0.95, 1.13, 1.01, 0.96], "lengths_angstrom": {"Ga84–H258": [4.32, 3.68, 3.16, 2.9, 2.75, 2.67, 2.6], "As92–Ga100": [2.69, 2.69, 2.64, 2.68, 2.94, 3.2, 3.4], "As92–H258": [3.4, 2.79, 1.92, 1.56, 1.54, 1.53, 1.52], "Ga103–H258": [1.56, 1.54, 1.6, 1.84, 1.94, 2.2, 2.5]}}}, "hydrogen's_vibrations_in_r²SCAN": {"moving_atoms_with_all_others_held": ["H258"], "harmonic_modes_per_cm": {"start": [587, 680, 1851], "top": [432, 667, 2006], "end": [514, 609, 2132]}, "note": "The top's unstable mode needs atoms that are held here, so it isn't among these, and the top's zero-point term keeps a mode too many.", "zero_point_energy_to_add_eV": {"barrier": {"H": -0.001, "D": -0.001}, "reverse_barrier": {"H": -0.009, "D": -0.007}, "reaction_energy": {"H": 0.008, "D": 0.006}}}, "rates": {"about": "Estimates as (kT/h) exp(−barrier/kT), with any zero-point term above, and with no entropy or tunnelling. They are for atoms that already lie as at that end, so the supply of a reactant isn't in them. A barrier under 0.15 eV has none, nor has a path with no top between its ends, or an end that is held or that lies over a dip. The isotope ratio is from the harmonic partition functions of the modes above. An error of 0.1 eV is a factor of 18 at 125 °C, and of 6 at 400 °C.", "reverse at 125 °C": {"log10_per_second": {"HSE06": 10.5, "HISS": 10.2, "r²SCAN": 10.8}, "spread_in_decades": 0.6, "rate_over_that_with_D_for_every_moving_H": 1.1}, "reverse at 400 °C": {"log10_per_second": {"HSE06": 11.7, "HISS": 11.6, "r²SCAN": 11.9}, "spread_in_decades": 0.3, "rate_over_that_with_D_for_every_moving_H": 1.0}}, "electrons_in_HSE06": {"gap of GaAs, eV": 1.25, "start": {"iao_charges": {"H258": -0.15, "Ga103": 0.44, "Ga84": 0.08, "As92": -0.11}, "hirshfeld_spins": {"As92": 0.04, "As91": 0.03, "As74": 0.03, "As61": 0.03}}, "top": {"iao_charges": {"H258": 0.0, "Ga103": 0.45, "Ga84": 0.07, "As92": -0.01}, "hirshfeld_spins": {"Ga103": 0.43, "As93": 0.17}, "localised orbitals over the valence edge of GaAs": [{"eV": -0.42, "spin": "up", "filling": 1.0, "largest_shares": {"Ga103": 0.16, "As93": 0.09, "As92": 0.05, "As78": 0.03}}, {"eV": 0.89, "spin": "down", "filling": 0.0, "largest_shares": {"Ga103": 0.36, "As93": 0.15}}]}, "end": {"iao_charges": {"H258": 0.04, "Ga103": 0.35, "Ga84": 0.09, "As92": -0.04}, "hirshfeld_spins": {"Ga103": 0.41, "As93": 0.12, "As92": 0.1}, "localised orbitals over the valence edge of GaAs": [{"eV": 0.01, "spin": "up", "filling": 1.0, "largest_shares": {"Ga103": 0.34, "As93": 0.12, "As92": 0.1}}, {"eV": 1.28, "spin": "down", "filling": 0.0, "largest_shares": {"Ga103": 0.31, "As93": 0.1, "As92": 0.08}}]}}, "ends_in_HSE06": {"start": [{"atom": "H258", "bonds_angstrom": {"Ga103": 1.569}}, {"atom": "Ga103", "bonds_angstrom": {"H258": 1.569, "O106": 1.917, "As92": 2.423, "As93": 2.448}, "bond_angles_degrees": [101.0, 101.7, 112.1, 113.2, 113.9, 115.5]}, {"atom": "Ga84", "bonds_angstrom": {"As92": 2.408, "As74": 2.451, "As75": 2.475, "As89": 2.489}, "bond_angles_degrees": [106.2, 106.3, 107.1, 109.4, 112.4, 115.3]}, {"atom": "As92", "bonds_angstrom": {"Ga84": 2.408, "Ga103": 2.423, "Ga87": 2.454, "Ga100": 2.705}, "bond_angles_degrees": [99.2, 105.6, 107.5, 111.6, 112.7, 118.0]}], "end": [{"atom": "H258", "bonds_angstrom": {"As92": 1.522}}, {"atom": "Ga103", "bonds_angstrom": {"O106": 1.928, "As93": 2.494, "As92": 2.501}, "bond_angles_degrees": [96.6, 99.0, 113.4]}, {"atom": "Ga84", "bonds_angstrom": {"As75": 2.439, "As74": 2.441, "As92": 2.465, "As89": 2.472}, "bond_angles_degrees": [101.5, 107.6, 108.9, 110.2, 112.7, 115.0]}, {"atom": "As92", "bonds_angstrom": {"H258": 1.522, "Ga84": 2.465, "Ga87": 2.48, "Ga103": 2.501}, "bond_angles_degrees": [73.4, 77.9, 80.9, 110.8, 113.8, 121.8]}]}, "near_atoms_in_HSE06_angstrom": {"start": {"H258": [-0.05, -1.35, 2.32], "As92": [-1.06, 1.1, 0.18], "Ga103": [0.56, -0.28, 1.35], "As93": [1.93, -1.66, -0.12], "Ga84": [-2.28, -0.4, -1.24], "Ga87": [0.49, 2.51, -1.1], "O106": [1.59, 1.06, 2.26], "As74": [-0.91, -1.76, -2.75], "Ga85": [0.42, -3.16, -1.28], "As79": [1.93, 1.14, -2.66], "Ga88": [3.43, -0.35, -1.45], "O112": [-0.76, 2.29, 2.94], "Ga104": [3.14, 1.91, 1.66], "As89": [-3.7, -1.79, 0.26], "Ga71": [0.55, -0.32, -4.08], "Ga100": [-2.44, 2.5, 2.04], "Al137": [0.74, 1.51, 3.86], "O211": [-0.15, -0.06, 4.52], "O110": [-2.23, -2.22, 3.31], "Ga98": [-2.68, -3.39, 1.93], "As75": [-3.73, 1.02, -2.66], "Al181": [-0.68, -2.06, 4.4], "O242": [1.32, -2.33, 4.38], "As91": [-3.48, 3.85, 0.08], "O105": [1.94, -4.33, 2.19], "O179": [2.27, 0.8, 4.7], "Al147": [2.16, -0.91, 5.11], "O233": [-0.72, -3.87, 5.01]}, "top, those over 0.1 Å from the start": {"H258": [0.0, 0.0, 0.0], "As92": [-1.06, 1.11, 0.05], "Ga103": [0.83, -0.54, 1.69], "As93": [2.01, -1.78, -0.11], "Ga84": [-2.34, -0.42, -1.35], "Ga87": [0.54, 2.54, -1.2], "Ga100": [-2.5, 2.59, 2.14]}, "end, those over 0.1 Å from the start": {"H258": [0.16, -0.02, -0.91], "As92": [-0.74, 0.9, -0.1], "Ga103": [0.63, -0.4, 1.54], "As93": [1.99, -1.74, -0.05], "Ga84": [-2.38, -0.48, -1.33], "Ga87": [0.64, 2.62, -1.24], "O112": [-0.85, 2.32, 2.83], "Ga100": [-2.58, 2.67, 2.21], "O211": [-0.21, -0.11, 4.43], "As91": [-3.39, 3.77, 0.09]}}, "other_routes_in_r²SCAN": ["Its top lies 0.15 eV over the given one's."], "run_times": ["r²SCAN relaxation in our DFT code (257 atoms): 99 s on 16 vCPUs (AMD EPYC).", "r²SCAN single point with a search for lower states in our DFT code (257 atoms): 109 s on 32 vCPUs (AMD EPYC).", "sketches of the reaction's routes from a model of springs: 4 s on 2 vCPUs (AMD EPYC).", "searches for saddles and their ends with a learned potential, and not DFT (257 atoms): 28 s on one shared H100.", "r²SCAN single point in our DFT code, 3 runs (257 atoms): 166 to 319 s each on 16 vCPUs (AMD EPYC, Intel Xeon).", "r²SCAN relaxation of a reaction's end in our DFT code, 4 runs (257 atoms): 234 to 478 s each on 16 vCPUs (AMD EPYC, Intel Xeon).", "r²SCAN elastic band in our DFT code, 2 runs (257 atoms): 1,799 to 8,967 s each on 32 vCPUs (AMD EPYC, Intel Xeon).", "r²SCAN single point with a search for lower states in our DFT code, 3 runs (257 atoms): 17 to 27 s each on one H100.", "HSE06 relaxation in our DFT code (257 atoms): 25 s on one H200.", "HSE06 single point with a search for lower states in our DFT code (257 atoms): 46 s on one H200.", "HSE06 relaxation of a reaction's end in our DFT code, 2 runs (257 atoms): 31 to 33 s each on one H100.", "HSE06 elastic band in our DFT code (257 atoms): 325 s on one H100.", "HSE06 single point with a search for lower states in our DFT code, 3 runs (257 atoms): 58 to 76 s each on one H100.", "HISS single point with a search for lower states in our DFT code, 3 runs (257 atoms): 67 to 84 s each on one H100.", "HISS single point with a search for lower states in our DFT code (257 atoms): 120 s on one H200.", "r²SCAN displacements of hydrogen in our DFT code, 3 runs (257 atoms): 533 to 594 s each on 16 vCPUs (AMD EPYC)."]}